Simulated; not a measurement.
{"series": "Ions by the loss of AsH3 from InClₙ(AsH3), in the gas", "what_changes": "the number of Cl ligands, n", "about": "These values are gathered from the members' own records, and the series may have further members that aren't given here. A pair of members is compared in the methods that have both. The methods disagree on it if two put it in opposite orders, each by more than any stated margin, and it's otherwise too close to tell if one is within that margin. Signs are counted likewise. A percentage is null where the mean size is within the margin. Agreement between methods doesn't show that they're right.", "quantities": [{"quantity": "the threshold at 0 K of dissociative ionisation, in eV", "methods_and_checks": ["A threshold is the least energy that an electron has to bring for the parts at rest, with no barrier or resonance calculated, and a negative one means that the step gives out energy. Single points in PySCF, in a triple-zeta basis with diffuse functions (quadruple zeta for CCSD(T)), on ωB97X-D3(BJ) structures, with a shared spin–orbit shift and, unless the value is vertical, zero-point energy. A member may never have been made. Each ion has the lowest form that any start reached. Other isomers weren't searched for, and may lie lower. The check that follows covers only the members that are marked as within it. On 16 measured thresholds of dissociative ionisation (of halomethanes, three hydrides and three carbonyls), ωB97M-V is off by a mean of 0.25 eV (2.1%), which passes the limit of 3% that was set beforehand, as do its trends."], "members": [{"member": "e⁻ + In(AsH3) → In⁺ + AsH3 + 2 e⁻", "ωB97M-V": 5.73, "PBE0-D3(BJ)": 5.93, "r²SCAN-D4": 6.03, "B2GP-PLYP-D3(BJ)": 5.85, "CCSD(T)": 5.73}, {"member": "e⁻ + InCl2(AsH3) → InCl2⁺ + AsH3 + 2 e⁻", "ωB97M-V": 8.44, "PBE0-D3(BJ)": 8.53, "r²SCAN-D4": 8.61, "B2GP-PLYP-D3(BJ)": 8.55, "CCSD(T)": 8.45}, {"member": "e⁻ + InCl3(AsH3) → InCl3⁺ + AsH3 + 2 e⁻", "ωB97M-V": 11.58, "PBE0-D3(BJ)": 11.44, "r²SCAN-D4": 11.36, "B2GP-PLYP-D3(BJ)": 11.69, "CCSD(T)": 11.68}], "agreement": {"margin": 0.05, "all methods": {"on_each_member's_sign": {"agree": 3, "disagree": 0}, "on_each_pair's_order": {"agree": 3, "disagree": 0}}, "PBE0-D3(BJ) against ωB97M-V": {"on_each_member's_sign": {"agree": 3, "disagree": 0}, "on_each_pair's_order": {"agree": 3, "disagree": 0}, "mean_difference": 0.05, "mean_absolute_difference_as_percent_of_the_mean_size": 1.7, "mean_absolute_difference_in_changes_between_members_as_percent_of_their_mean_size": 5.8}, "r²SCAN-D4 against ωB97M-V": {"on_each_member's_sign": {"agree": 3, "disagree": 0}, "on_each_pair's_order": {"agree": 3, "disagree": 0}, "mean_difference": 0.0833, "mean_absolute_difference_as_percent_of_the_mean_size": 2.7, "mean_absolute_difference_in_changes_between_members_as_percent_of_their_mean_size": 8.9}, "B2GP-PLYP-D3(BJ) against ωB97M-V": {"on_each_member's_sign": {"agree": 3, "disagree": 0}, "on_each_pair's_order": {"agree": 3, "disagree": 0}, "mean_difference": 0.113, "mean_absolute_difference_as_percent_of_the_mean_size": 1.3, "mean_absolute_difference_in_changes_between_members_as_percent_of_their_mean_size": 0.2}, "CCSD(T) against ωB97M-V": {"on_each_member's_sign": {"agree": 3, "disagree": 0}, "on_each_pair's_order": {"agree": 3, "disagree": 0}, "mean_difference": 0.0367, "mean_absolute_difference_as_percent_of_the_mean_size": 0.4, "mean_absolute_difference_in_changes_between_members_as_percent_of_their_mean_size": 1.7}}}, {"quantity": "the threshold at 0 K of dissociative attachment, with the electron on what remains, in eV", "methods_and_checks": ["A threshold is the least energy that an electron has to bring for the parts at rest, with no barrier or resonance calculated, and a negative one means that the step gives out energy. Single points in PySCF, in a triple-zeta basis with diffuse functions (quadruple zeta for CCSD(T)), on ωB97X-D3(BJ) structures, with a shared spin–orbit shift and, unless the value is vertical, zero-point energy. A member may never have been made. Each ion has the lowest form that any start reached. Other isomers weren't searched for, and may lie lower. Thresholds of attachment aren't checked against measurements."], "members": [{"member": "e⁻ + In(AsH3) → In⁻ + AsH3", "note": "One determinant may give only part of the spin–orbit lowering of the free In⁻, so thresholds that produce it may be too high.", "ωB97M-V": -0.27, "PBE0-D3(BJ)": -0.27, "r²SCAN-D4": -0.33, "B2GP-PLYP-D3(BJ)": -0.12, "CCSD(T)": -0.32}, {"member": "e⁻ + InCl2(AsH3) → InCl2⁻ + AsH3", "ωB97M-V": -2.96, "PBE0-D3(BJ)": -2.83, "r²SCAN-D4": -2.83, "B2GP-PLYP-D3(BJ)": -2.92, "CCSD(T)": -3.02}, {"member": "e⁻ + InCl3(AsH3) → InCl3⁻ + AsH3", "ωB97M-V": -1.86, "PBE0-D3(BJ)": -1.83, "r²SCAN-D4": -1.95, "B2GP-PLYP-D3(BJ)": -1.74, "CCSD(T)": -1.84}], "agreement": {"margin": 0.05, "all methods": {"on_each_member's_sign": {"agree": 3, "disagree": 0}, "on_each_pair's_order": {"agree": 3, "disagree": 0}}, "PBE0-D3(BJ) against ωB97M-V": {"on_each_member's_sign": {"agree": 3, "disagree": 0}, "on_each_pair's_order": {"agree": 3, "disagree": 0}, "mean_difference": 0.0533, "mean_absolute_difference_as_percent_of_the_mean_size": 3.1, "mean_absolute_difference_in_changes_between_members_as_percent_of_their_mean_size": 4.8}, "r²SCAN-D4 against ωB97M-V": {"on_each_member's_sign": {"agree": 3, "disagree": 0}, "on_each_pair's_order": {"agree": 3, "disagree": 0}, "mean_difference": -0.00667, "mean_absolute_difference_as_percent_of_the_mean_size": 5.5, "mean_absolute_difference_in_changes_between_members_as_percent_of_their_mean_size": 8.2}, "B2GP-PLYP-D3(BJ) against ωB97M-V": {"on_each_member's_sign": {"agree": 3, "disagree": 0}, "on_each_pair's_order": {"agree": 3, "disagree": 0}, "mean_difference": 0.103, "mean_absolute_difference_as_percent_of_the_mean_size": 6.1, "mean_absolute_difference_in_changes_between_members_as_percent_of_their_mean_size": 4.1}, "CCSD(T) against ωB97M-V": {"on_each_member's_sign": {"agree": 3, "disagree": 0}, "on_each_pair's_order": {"agree": 3, "disagree": 0}, "mean_difference": -0.03, "mean_absolute_difference_as_percent_of_the_mean_size": 2.6, "mean_absolute_difference_in_changes_between_members_as_percent_of_their_mean_size": 3.0}}}]}